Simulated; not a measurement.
{"formula": "Ba3ScSn2O9", "space_group": "P-3m1", "property": "Bader charges", "method": {"name": "r²SCAN, with Bader's analysis of the density", "program": "our DFT code", "known_error": "In our tests on over 100 crystals, our DFT code's and VASP's mean charges of an element differed by 0.01 e in the median, and by about 0.3 e at most, in perchlorates, where our DFT code's match a calculation with all the electrons."}, "notes": ["A Bader charge is not an oxidation state: in a salt it's usually smaller, and in an alloy it also counts how the atoms share the space.", "Our own script averages the atoms' charges, and gives any maximum of the density on a bond between two like atoms of a non-metal or metalloid to those atoms.", "Electrons between the atoms, as in an electride, count as an atom's unless the density has a maximum there.", "The values leave out spin–orbit coupling.", "The remaining notes are on the crystal's structure and ground state.", "r²SCAN can give a metal moments that are too large, or that the real one lacks, and can choose the wrong order."], "caution": "The crystal's structure or ground state is in some doubt; see the notes after the results.", "structure": {"cell": {"a": 5.869, "c": 7.194}, "sites": [["Ba", "1a", 0, 0, 0], ["Ba", "2d", "1/3", "2/3", 0.3361], ["Sc", "1b", 0, 0, 0.5], ["Sn", "2d", "1/3", "2/3", 0.8329], ["O", "3e", 0.5, 0, 0], ["O", "6i", 0.1681, 0.8319, 0.6693]], "relaxed_in": "r²SCAN", "starting_structure": "a calculated one from the Alexandria database"}, "values": {"mean_charges_e": {"Ba": 1.58, "Sc": 2.1, "Sn": 2.57, "O": -1.33}, "mean_basin_volumes_Å3": {"Ba": 22.0, "Sc": 8.2, "Sn": 9.6, "O": 13.5}}, "ground_state": {"method": "r²SCAN", "program": "our DFT code", "energy_above_hull_meV_per_atom": 14, "magnetic_order": "ferromagnetic", "kind_of_order_is_decided_in_this_method": false}, "notes_on_the_results": {"notes": ["The remaining notes are on the crystal's structure and ground state.", "The magnetic order is undecided, since the lowest states are too close to rank with confidence.", "The ground state's Fermi level lies about 0.2 eV below a gap of about 3.4 eV, with 1 hole between them for every 15 atoms. The crystal's carriers and moments are those of holes in its anions' p bands. A functional without exact exchange spreads such holes too far, and so can a hybrid on the same symmetric structure. A real crystal would probably trap them, on single anions or in bonds between two, and not be a magnetic metal."]}, "run_times": {"this_property": ["Our DFT code, r²SCAN single point with Bader charges (15 atoms, 525 k-points, spin-polarised): 26 s on 16 vCPUs (AMD EPYC)."]}}